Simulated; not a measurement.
{"material": "amorphous Tm₀.₇Sc₀.₃O₀.₉₁N₀.₃₉ on GaN", "family": "amorphous insulators on GaN and silicon carbide", "design": {"channel": "GaN", "host": "Tm", "guest": "Sc", "share": 0.3, "nitrogen": 0.3}, "what": "one periodic stack of amorphous Tm₀.₇Sc₀.₃O₀.₉₁N₀.₃₉ and GaN(0001), with two interfaces", "formula": "Ga120Sc14Tm33H18N141O48", "method": "Quenched from the melt with the learned potential PET-MAD, and partly relaxed in r²SCAN (our DFT code) with the channel's inner planes held. The barriers use this stack's line-up, HSE06 edges for the channel, and dielectric-dependent PBE0 edges for the vibrating glass. The channel is two mirrored halves, whose backs are capped with hydrogen and face each other across a gap.", "check_against_measurements": {"summary": "Barriers for holes were compared with 18 photoemission values from three groups, mostly of simple oxides on GaN. A change of insulator within one group's values was 0.63 eV off, against 1.03 eV for predicting no change, but among the metal oxides alone it was hardly better than predicting no change. Barriers for electrons failed the same check (1.6 eV off, no better than no change), and oxynitrides, the interface's own dipole and the other properties are unchecked.", "properties": {"barrier for holes": {"bar": "missed, with an error in a change of 0.63 eV, where 0.5 was allowed and predicting no change gives 1.03", "least_change_taken_as_resolved": "0.65 eV"}}, "failed": {"barrier for electrons": "an error in a change of 1.63 eV, against a bar of 0.50 and 1.60 for predicting no change"}}, "known_limit": "Against 12 measured cases on GaN and SiC, ten of this method's conduction edges were within about 0.8 eV, as often high as low. MgO's was about 3 eV too low, and that of an oxide of Al and Ti 1.5 eV too high. So a change in the barrier for electrons between insulators was no better than predicting none. Where our DFT code holds a lanthanide's 4f shell in the core, it uses pslibrary's PAW files with an added f projector. That projector was set by agreement with VASP, so a repeat in VASP isn't wholly independent.", "caveats": ["The learned potential treated Tm as Lu. DFT has Tm with its 4f shell in the core, so the edges leave out any 4f levels.", "By our own rule, a cell is partly crystallised if its cations' strongest Bragg peak is over half a perfect crystal's. Glassy ones have 0.15 to 0.4 of it, and some lie between.", "The hybrid's gaps of these glasses can miss those of real films by about 2 eV either way. Silica's is 9.9 eV against a measured 8.9 (Afanas'ev and Stesmans, 2000), and MgO's barriers on GaN are 2.3 eV for holes and 0.1 for electrons, against a measured 1.2 and 2.8 (Supardan and colleagues, 2019)."], "quench_ps": 13.8, "partly_crystallised": false, "strongest_bragg_peak_of_the_cations": 0.45, "barriers_ev": {"electrons": 0.772, "holes": -0.114}, "r2scan_gap_at_one_k_point_ev": 1.776, "largest_force_left_ev_angstrom": 0.055, "structure_from_learned_potential": {"lattice_angstrom": [[9.567, 5.524, 0.0], [-9.567, 5.524, 0.0], [0.0, 0.0, 45.109]], "sites_fractional": [["Ga", 0.0018, 0.5048, 0.6201], ["Ga", 0.1669, 0.8314, 0.6219], ["Ga", 0.0039, 0.001, 0.6252], ["Ga", 0.1738, 0.3308, 0.6196], ["Ga", 0.3324, 0.6664, 0.6221], ["Ga", 0.3345, 0.1658, 0.6223], ["Ga", 0.5039, 0.5019, 0.6195], ["Ga", 0.6695, 0.8333, 0.6222], ["Ga", 0.5007, 0.0003, 0.621], ["Ga", 0.6685, 0.3328, 0.6242], ["Ga", 0.8362, 0.6673, 0.6223], ["Ga", 0.8299, 0.1601, 0.6194], ["N", 0.1682, 0.6666, 0.6064], ["N", 0.335, 0.0008, 0.6078], ["N", 0.1689, 0.1632, 0.6075], ["N", 0.3362, 0.5007, 0.607], ["N", 0.5028, 0.834, 0.6082], ["N", 0.5019, 0.3324, 0.6083], ["N", 0.6704, 0.6685, 0.6078], ["N", 0.8359, 0.9974, 0.6078], ["N", 0.6669, 0.1674, 0.6076], ["N", 0.832, 0.4989, 0.6078], ["N", 0.0003, 0.834, 0.6081], ["N", 0.0018, 0.332, 0.6096], ["Ga", 0.1672, 0.6672, 0.5638], ["Ga", 0.3333, 0.0001, 0.5644], ["Ga", 0.1666, 0.1649, 0.5643], ["Ga", 0.3339, 0.5007, 0.5638], ["Ga", 0.5005, 0.8335, 0.5645], ["Ga", 0.5002, 0.3325, 0.5645], ["Ga", 0.6678, 0.6674, 0.5642], ["Ga", 0.8342, 0.9989, 0.5644], ["Ga", 0.6661, 0.1671, 0.5641], ["Ga", 0.8325, 0.4999, 0.5644], ["Ga", 1.0, 0.8337, 0.5649], ["Ga", 0.0003, 0.3335, 0.5643], ["N", 0.0, 0.5, 0.5502], ["N", 0.1667, 0.8333, 0.5502], ["N", 0.0, 0.0, 0.5502], ["N", 0.1667, 0.3333, 0.5502], ["N", 0.3333, 0.6667, 0.5502], ["N", 0.3333, 0.1667, 0.5502], ["N", 0.5, 0.5, 0.5502], ["N", 0.6667, 0.8333, 0.5502], ["N", 0.5, 0.0, 0.5502], ["N", 0.6667, 0.3333, 0.5502], ["N", 0.8333, 0.6667, 0.5502], ["N", 0.8333, 0.1667, 0.5502], ["Ga", 0.0, 0.5, 0.5068], ["Ga", 0.1667, 0.8333, 0.5068], ["Ga", 0.0, 0.0, 0.5068], ["Ga", 0.1667, 0.3333, 0.5068], ["Ga", 0.3333, 0.6667, 0.5068], ["Ga", 0.3333, 0.1667, 0.5068], ["Ga", 0.5, 0.5, 0.5068], ["Ga", 0.6667, 0.8333, 0.5068], ["Ga", 0.5, 0.0, 0.5068], ["Ga", 0.6667, 0.3333, 0.5068], ["Ga", 0.8333, 0.6667, 0.5068], ["Ga", 0.8333, 0.1667, 0.5068], ["N", 0.1667, 0.6667, 0.4926], ["N", 0.3333, 1.0, 0.4926], ["N", 0.1667, 0.1667, 0.4926], ["N", 0.3333, 0.5, 0.4926], ["N", 0.5, 0.8333, 0.4926], ["N", 0.5, 0.3333, 0.4926], ["N", 0.6667, 0.6667, 0.4926], ["N", 0.8333, 1.0, 0.4926], ["N", 0.6667, 0.1667, 0.4926], ["N", 0.8333, 0.5, 0.4926], ["N", 0.0, 0.8333, 0.4926], ["N", 1.0, 0.3333, 0.4926], ["Ga", 0.1667, 0.6667, 0.4493], ["Ga", 0.3333, 1.0, 0.4493], ["Ga", 0.1667, 0.1667, 0.4493], ["Ga", 0.3333, 0.5, 0.4493], ["Ga", 0.5, 0.8333, 0.4493], ["Ga", 0.5, 0.3333, 0.4493], ["Ga", 0.6667, 0.6667, 0.4493], ["Ga", 0.8333, 1.0, 0.4493], ["Ga", 0.6667, 0.1667, 0.4493], ["Ga", 0.8333, 0.5, 0.4493], ["Ga", 0.0, 0.8333, 0.4493], ["Ga", 1.0, 0.3333, 0.4493], ["N", 0.0, 0.5, 0.4351], ["N", 0.1667, 0.8333, 0.4351], ["N", 0.0, 0.0, 0.4351], ["N", 0.1667, 0.3333, 0.4351], ["N", 0.3333, 0.6667, 0.4351], ["N", 0.3333, 0.1667, 0.4351], ["N", 0.5, 0.5, 0.4351], ["N", 0.6667, 0.8333, 0.4351], ["N", 0.5, 0.0, 0.4351], ["N", 0.6667, 0.3333, 0.4351], ["N", 0.8333, 0.6667, 0.4351], ["N", 0.8333, 0.1667, 0.4351], ["Ga", 0.0, 0.5, 0.3917], ["Ga", 0.1667, 0.8333, 0.3917], ["Ga", 0.0, 0.0, 0.3917], ["Ga", 0.1667, 0.3333, 0.3917], ["Ga", 0.3333, 0.6667, 0.3917], ["Ga", 0.3333, 0.1667, 0.3917], ["Ga", 0.5, 0.5, 0.3917], ["Ga", 0.6667, 0.8333, 0.3917], ["Ga", 0.5, 0.0, 0.3917], ["Ga", 0.6667, 0.3333, 0.3917], ["Ga", 0.8333, 0.6667, 0.3917], ["Ga", 0.8333, 0.1667, 0.3917], ["N", 0.1667, 0.6667, 0.3775], ["N", 0.3333, 1.0, 0.3775], ["N", 0.1667, 0.1667, 0.3775], ["N", 0.3333, 0.5, 0.3775], ["N", 0.5, 0.8333, 0.3775], ["N", 0.5, 0.3333, 0.3775], ["N", 0.6667, 0.6667, 0.3775], ["N", 0.8333, 1.0, 0.3775], ["N", 0.6667, 0.1667, 0.3775], ["N", 0.8333, 0.5, 0.3775], ["N", 0.0, 0.8333, 0.3775], ["N", 1.0, 0.3333, 0.3775], ["H", 0.3333, 1.0, 0.3549], ["H", 0.1667, 0.1667, 0.3549], ["H", 0.3333, 0.5, 0.3549], ["H", 0.5, 0.8333, 0.3549], ["H", 0.6667, 0.6667, 0.3549], ["H", 0.6667, 0.1667, 0.3549], ["H", 0.8333, 0.5, 0.3549], ["H", 0.0, 0.8333, 0.3549], ["H", 1.0, 0.3333, 0.3549], ["Ga", 0.9993, 0.4972, 0.9995], ["Ga", 0.1658, 0.8315, 0.0009], ["Ga", 0.9996, 0.9975, 0.0004], ["Ga", 0.1641, 0.3292, 0.0003], ["Ga", 0.3301, 0.6626, 0.0009], ["Ga", 0.3329, 0.165, 0.0017], ["Ga", 0.4986, 0.4979, 0.0004], ["Ga", 0.667, 0.8301, 0.0009], ["Ga", 0.4979, 0.9983, 0.0021], ["Ga", 0.6654, 0.3314, 0.0008], ["Ga", 0.8323, 0.6645, 0.9999], ["Ga", 0.833, 0.1633, 0.0007], ["N", 0.1645, 0.6636, 0.014], ["N", 0.3315, 0.9962, 0.0154], ["N", 0.165, 0.164, 0.0155], ["N", 0.3329, 0.4983, 0.0143], ["N", 0.499, 0.8302, 0.0138], ["N", 0.5013, 0.3339, 0.0147], ["N", 0.6662, 0.6641, 0.0141], ["N", 0.8311, 0.997, 0.0146], ["N", 0.6663, 0.1651, 0.0142], ["N", 0.8331, 0.4983, 0.0135], ["N", 0.9984, 0.829, 0.0143], ["N", 0.997, 0.3313, 0.0143], ["Ga", 0.1662, 0.6662, 0.0576], ["Ga", 0.3328, 0.9994, 0.0583], ["Ga", 0.1663, 0.1664, 0.058], ["Ga", 0.3333, 0.4995, 0.0577], ["Ga", 0.5, 0.8327, 0.0577], ["Ga", 0.5003, 0.3336, 0.0579], ["Ga", 0.6668, 0.6662, 0.0577], ["Ga", 0.8334, 0.9998, 0.0578], ["Ga", 0.6671, 0.1668, 0.0578], ["Ga", 0.8337, 0.5001, 0.0574], ["Ga", 0.9998, 0.8329, 0.0576], ["Ga", 0.9998, 0.3333, 0.0576], ["N", 0.0, 0.5, 0.0718], ["N", 0.1667, 0.8333, 0.0718], ["N", 0.0, 0.0, 0.0718], ["N", 0.1667, 0.3333, 0.0718], ["N", 0.3333, 0.6667, 0.0718], ["N", 0.3333, 0.1667, 0.0718], ["N", 0.5, 0.5, 0.0718], ["N", 0.6667, 0.8333, 0.0718], ["N", 0.5, 0.0, 0.0718], ["N", 0.6667, 0.3333, 0.0718], ["N", 0.8333, 0.6667, 0.0718], ["N", 0.8333, 0.1667, 0.0718], ["Ga", 0.0, 0.5, 0.1151], ["Ga", 0.1667, 0.8333, 0.1151], ["Ga", 0.0, 0.0, 0.1151], ["Ga", 0.1667, 0.3333, 0.1151], ["Ga", 0.3333, 0.6667, 0.1151], ["Ga", 0.3333, 0.1667, 0.1151], ["Ga", 0.5, 0.5, 0.1151], ["Ga", 0.6667, 0.8333, 0.1151], ["Ga", 0.5, 0.0, 0.1151], ["Ga", 0.6667, 0.3333, 0.1151], ["Ga", 0.8333, 0.6667, 0.1151], ["Ga", 0.8333, 0.1667, 0.1151], ["N", 0.1667, 0.6667, 0.1293], ["N", 0.3333, 1.0, 0.1293], ["N", 0.1667, 0.1667, 0.1293], ["N", 0.3333, 0.5, 0.1293], ["N", 0.5, 0.8333, 0.1293], ["N", 0.5, 0.3333, 0.1293], ["N", 0.6667, 0.6667, 0.1293], ["N", 0.8333, 1.0, 0.1293], ["N", 0.6667, 0.1667, 0.1293], ["N", 0.8333, 0.5, 0.1293], ["N", 0.0, 0.8333, 0.1293], ["N", 1.0, 0.3333, 0.1293], ["Ga", 0.1667, 0.6667, 0.1727], ["Ga", 0.3333, 1.0, 0.1727], ["Ga", 0.1667, 0.1667, 0.1727], ["Ga", 0.3333, 0.5, 0.1727], ["Ga", 0.5, 0.8333, 0.1727], ["Ga", 0.5, 0.3333, 0.1727], ["Ga", 0.6667, 0.6667, 0.1727], ["Ga", 0.8333, 1.0, 0.1727], ["Ga", 0.6667, 0.1667, 0.1727], ["Ga", 0.8333, 0.5, 0.1727], ["Ga", 0.0, 0.8333, 0.1727], ["Ga", 1.0, 0.3333, 0.1727], ["N", 0.0, 0.5, 0.1869], ["N", 0.1667, 0.8333, 0.1869], ["N", 0.0, 0.0, 0.1869], ["N", 0.1667, 0.3333, 0.1869], ["N", 0.3333, 0.6667, 0.1869], ["N", 0.3333, 0.1667, 0.1869], ["N", 0.5, 0.5, 0.1869], ["N", 0.6667, 0.8333, 0.1869], ["N", 0.5, 0.0, 0.1869], ["N", 0.6667, 0.3333, 0.1869], ["N", 0.8333, 0.6667, 0.1869], ["N", 0.8333, 0.1667, 0.1869], ["Ga", 0.0, 0.5, 0.2303], ["Ga", 0.1667, 0.8333, 0.2303], ["Ga", 0.0, 0.0, 0.2303], ["Ga", 0.1667, 0.3333, 0.2303], ["Ga", 0.3333, 0.6667, 0.2303], ["Ga", 0.3333, 0.1667, 0.2303], ["Ga", 0.5, 0.5, 0.2303], ["Ga", 0.6667, 0.8333, 0.2303], ["Ga", 0.5, 0.0, 0.2303], ["Ga", 0.6667, 0.3333, 0.2303], ["Ga", 0.8333, 0.6667, 0.2303], ["Ga", 0.8333, 0.1667, 0.2303], ["N", 0.1667, 0.6667, 0.2445], ["N", 0.3333, 1.0, 0.2445], ["N", 0.1667, 0.1667, 0.2445], ["N", 0.3333, 0.5, 0.2445], ["N", 0.5, 0.8333, 0.2445], ["N", 0.5, 0.3333, 0.2445], ["N", 0.6667, 0.6667, 0.2445], ["N", 0.8333, 1.0, 0.2445], ["N", 0.6667, 0.1667, 0.2445], ["N", 0.8333, 0.5, 0.2445], ["N", 0.0, 0.8333, 0.2445], ["N", 1.0, 0.3333, 0.2445], ["H", 0.3333, 1.0, 0.2671], ["H", 0.1667, 0.1667, 0.2671], ["H", 0.3333, 0.5, 0.2671], ["H", 0.5, 0.8333, 0.2671], ["H", 0.6667, 0.6667, 0.2671], ["H", 0.6667, 0.1667, 0.2671], ["H", 0.8333, 0.5, 0.2671], ["H", 0.0, 0.8333, 0.2671], ["H", 1.0, 0.3333, 0.2671], ["Tm", 0.009, 0.8379, 0.6883], ["N", 0.6891, 0.505, 0.7183], ["O", 0.6577, 0.9896, 0.7175], ["Tm", 0.5766, 0.3726, 0.7556], ["N", 0.1592, 0.4941, 0.9039], ["O", 0.9136, 0.259, 0.8408], ["O", 0.996, 0.664, 0.7174], ["O", 0.3021, 0.018, 0.7912], ["Sc", 0.6617, 0.6548, 0.9307], ["O", 0.5115, 0.5072, 0.6618], ["Tm", 0.8406, 0.6699, 0.8715], ["N", 0.1594, 0.3285, 0.9592], ["Sc", 0.171, 0.1613, 0.9425], ["O", 0.8238, 0.6562, 0.9577], ["Sc", 0.5069, 0.3479, 0.6839], ["O", 0.6612, 0.8188, 0.9585], ["Sc", 0.8199, 0.1362, 0.8752], ["O", 0.9087, 0.3866, 0.781], ["N", 0.9927, 0.6575, 0.9004], ["Tm", 0.8591, 0.6895, 0.7517], ["O", 0.5047, 0.007, 0.6637], ["N", 0.4585, 0.4257, 0.7854], ["O", 0.1645, 0.4788, 0.7138], ["O", 0.8561, 0.3354, 0.7104], ["N", 0.1691, 0.8291, 0.663], ["Tm", 0.5935, 0.8474, 0.7557], ["Tm", 0.0004, 0.3421, 0.7443], ["O", 0.83, 0.66, 0.6643], ["N", 0.5689, 0.1647, 0.8429], ["N", 0.4148, 0.8566, 0.8446], ["O", 0.4994, 0.6492, 0.839], ["O", 0.185, 0.3261, 0.6617], ["Tm", 0.1089, 0.3165, 0.8168], ["Sc", 0.5509, 0.817, 0.8669], ["Sc", 0.8313, 0.495, 0.6906], ["O", 0.89, 0.801, 0.8342], ["O", 0.2626, 0.0575, 0.8507], ["O", 0.6565, 0.9885, 0.9061], ["Sc", 0.6637, 0.3402, 0.869], ["O", 0.8209, 0.1486, 0.6621], ["Tm", 0.0056, 0.3261, 0.6775], ["O", 0.3441, 0.1719, 0.6651], ["O", 0.6718, 0.8316, 0.6645], ["Tm", 0.494, 0.8292, 0.9355], ["Tm", 0.337, 0.498, 0.6856], ["Tm", 0.2265, 0.8692, 0.7527], ["O", 0.1597, 0.3605, 0.7725], ["Sc", 0.9673, 0.567, 0.8035], ["Tm", 0.8422, 0.9972, 0.6929], ["Tm", 0.3525, 0.4774, 0.7521], ["O", 0.5051, 0.505, 0.9582], ["N", 0.3768, 0.3516, 0.7183], ["Sc", 0.4033, 0.0083, 0.8697], ["Sc", 0.333, 0.6777, 0.8182], ["O", 0.6964, 0.0309, 0.7908], ["N", 0.6672, 0.3297, 0.6663], ["Tm", 0.1804, 0.1651, 0.6987], ["Tm", 0.3179, 0.4884, 0.9328], ["Sc", 0.3286, 0.0033, 0.9367], ["Tm", 0.6779, 0.1657, 0.6896], ["O", 0.4952, 0.9965, 0.9602], ["Tm", 0.6689, 0.6621, 0.6928], ["Tm", 0.8183, 0.9374, 0.8126], ["Tm", 0.6616, 0.1612, 0.9325], ["Tm", 0.8346, 0.9851, 0.933], ["N", 0.3298, 0.6608, 0.6633], ["N", 0.0413, 0.756, 0.782], ["Tm", 0.1675, 0.6693, 0.9264], ["O", 0.5023, 0.669, 0.9047], ["O", 0.9987, 0.1855, 0.7146], ["O", 0.0342, 0.0816, 0.8108], ["N", 0.3981, 0.7897, 0.7785], ["Tm", 0.0138, 0.4813, 0.8682], ["O", 0.9982, 0.499, 0.9575], ["Sc", 0.6192, 0.5786, 0.8072], ["O", 0.824, 0.8096, 0.9067], ["O", 0.3361, 0.8414, 0.7135], ["Tm", 0.4175, 0.2358, 0.8171], ["O", 0.4921, 0.1565, 0.9065], ["O", 0.5691, 0.212, 0.7827], ["O", 0.3265, 0.6639, 0.959], ["O", 0.4967, 0.6718, 0.7197], ["O", 0.706, 0.7648, 0.7811], ["O", 0.824, 0.1536, 0.9585], ["O", 0.8326, 0.8255, 0.7185], ["O", 0.2671, 0.3111, 0.8442], ["Tm", 0.4938, 0.8303, 0.6868], ["Tm", 0.165, 0.6631, 0.69], ["Tm", 0.7485, 0.2369, 0.8072], ["Tm", 0.4918, 0.3275, 0.9325], ["N", 0.01, 0.0139, 0.6665], ["O", 0.1694, 0.8295, 0.9588], ["O", 0.3476, 0.8599, 0.9085], ["O", 0.1731, 0.0146, 0.9106], ["N", 0.6603, 0.4995, 0.902], ["Tm", 0.8315, 0.4939, 0.9303], ["Sc", 0.3195, 0.986, 0.6848], ["Sc", 0.1867, 0.1598, 0.8779], ["O", 0.9825, 0.1471, 0.9012], ["O", 0.738, 0.9547, 0.8529], ["O", 0.9975, 0.5034, 0.6621], ["N", 0.1891, 0.9895, 0.7178], ["N", 0.9938, 0.9897, 0.9592], ["N", 0.1284, 0.541, 0.8263], ["Tm", 0.4757, 0.9854, 0.803], ["O", 0.8421, 0.493, 0.8451], ["N", 0.3396, 0.1631, 0.9607], ["Tm", 0.0033, 0.8318, 0.9323], ["O", 0.7487, 0.5281, 0.7842], ["Tm", 0.0012, 0.3269, 0.9315], ["Tm", 0.1028, 0.9298, 0.8147], ["Tm", 0.4386, 0.4746, 0.8702], ["N", 0.3187, 0.3156, 0.9059], ["N", 0.8179, 0.3119, 0.9001], ["O", 0.5646, 0.4267, 0.8429], ["O", 0.6689, 0.3296, 0.9588]]}, "structure_after_r2scan": {"lattice_angstrom": [[9.567, 5.524, 0.0], [-9.567, 5.524, 0.0], [0.0, 0.0, 45.109]], "sites_fractional": [["Ga", 0.0017, 0.5081, 0.62], ["Ga", 0.1673, 0.8344, 0.6218], ["Ga", 0.004, 0.004, 0.6251], ["Ga", 0.1745, 0.3326, 0.6195], ["Ga", 0.3321, 0.6684, 0.6219], ["Ga", 0.3346, 0.1686, 0.6224], ["Ga", 0.5036, 0.5037, 0.6194], ["Ga", 0.6697, 0.8357, 0.6218], ["Ga", 0.5006, 0.0033, 0.6208], ["Ga", 0.6682, 0.3354, 0.6236], ["Ga", 0.8356, 0.6691, 0.622], ["Ga", 0.8285, 0.1614, 0.6196], ["N", 0.168, 0.669, 0.6062], ["N", 0.3353, 0.0038, 0.6076], ["N", 0.1694, 0.1655, 0.6072], ["N", 0.3363, 0.5026, 0.6067], ["N", 0.5029, 0.8367, 0.6079], ["N", 0.5013, 0.3346, 0.6078], ["N", 0.6699, 0.6704, 0.6075], ["N", 0.8358, 0.0, 0.6075], ["N", 0.6671, 0.1694, 0.6072], ["N", 0.8324, 0.5015, 0.6074], ["N", 0.9999, 0.836, 0.6079], ["N", 0.0016, 0.334, 0.6096], ["Ga", 0.1673, 0.6676, 0.5639], ["Ga", 0.3332, 0.0005, 0.5645], ["Ga", 0.1667, 0.1651, 0.5644], ["Ga", 0.3339, 0.5009, 0.5639], ["Ga", 0.5006, 0.8338, 0.5647], ["Ga", 0.5, 0.3327, 0.5647], ["Ga", 0.6679, 0.6677, 0.5643], ["Ga", 0.8343, 0.9992, 0.5646], ["Ga", 0.6662, 0.1673, 0.5642], ["Ga", 0.8324, 0.5002, 0.5645], ["Ga", 0.9999, 0.834, 0.5651], ["Ga", 0.0003, 0.3336, 0.5647], ["N", 0.0, 0.5, 0.5502], ["N", 0.1667, 0.8333, 0.5502], ["N", 0.0, 0.0, 0.5502], ["N", 0.1667, 0.3333, 0.5502], ["N", 0.3333, 0.6667, 0.5502], ["N", 0.3333, 0.1667, 0.5502], ["N", 0.5, 0.5, 0.5502], ["N", 0.6667, 0.8333, 0.5502], ["N", 0.5, 0.0, 0.5502], ["N", 0.6667, 0.3333, 0.5502], ["N", 0.8333, 0.6667, 0.5502], ["N", 0.8333, 0.1667, 0.5502], ["Ga", 0.0, 0.5, 0.5068], ["Ga", 0.1667, 0.8333, 0.5068], ["Ga", 0.0, 0.0, 0.5068], ["Ga", 0.1667, 0.3333, 0.5068], ["Ga", 0.3333, 0.6667, 0.5068], ["Ga", 0.3333, 0.1667, 0.5068], ["Ga", 0.5, 0.5, 0.5068], ["Ga", 0.6667, 0.8333, 0.5068], ["Ga", 0.5, 0.0, 0.5068], ["Ga", 0.6667, 0.3333, 0.5068], ["Ga", 0.8333, 0.6667, 0.5068], ["Ga", 0.8333, 0.1667, 0.5068], ["N", 0.1667, 0.6667, 0.4926], ["N", 0.3333, 1.0, 0.4926], ["N", 0.1667, 0.1667, 0.4926], ["N", 0.3333, 0.5, 0.4926], ["N", 0.5, 0.8333, 0.4926], ["N", 0.5, 0.3333, 0.4926], ["N", 0.6667, 0.6667, 0.4926], ["N", 0.8333, 1.0, 0.4926], ["N", 0.6667, 0.1667, 0.4926], ["N", 0.8333, 0.5, 0.4926], ["N", 0.0, 0.8333, 0.4926], ["N", 1.0, 0.3333, 0.4926], ["Ga", 0.1667, 0.6667, 0.4493], ["Ga", 0.3333, 1.0, 0.4493], ["Ga", 0.1667, 0.1667, 0.4493], ["Ga", 0.3333, 0.5, 0.4493], ["Ga", 0.5, 0.8333, 0.4493], ["Ga", 0.5, 0.3333, 0.4493], ["Ga", 0.6667, 0.6667, 0.4493], ["Ga", 0.8333, 1.0, 0.4493], ["Ga", 0.6667, 0.1667, 0.4493], ["Ga", 0.8333, 0.5, 0.4493], ["Ga", 0.0, 0.8333, 0.4493], ["Ga", 1.0, 0.3333, 0.4493], ["N", 0.0, 0.5, 0.4351], ["N", 0.1667, 0.8333, 0.4351], ["N", 0.0, 0.0, 0.4351], ["N", 0.1667, 0.3333, 0.4351], ["N", 0.3333, 0.6667, 0.4351], ["N", 0.3333, 0.1667, 0.4351], ["N", 0.5, 0.5, 0.4351], ["N", 0.6667, 0.8333, 0.4351], ["N", 0.5, 0.0, 0.4351], ["N", 0.6667, 0.3333, 0.4351], ["N", 0.8333, 0.6667, 0.4351], ["N", 0.8333, 0.1667, 0.4351], ["Ga", 0.0, 0.5, 0.3917], ["Ga", 0.1667, 0.8333, 0.3917], ["Ga", 0.0, 0.0, 0.3917], ["Ga", 0.1667, 0.3333, 0.3917], ["Ga", 0.3333, 0.6667, 0.3917], ["Ga", 0.3333, 0.1667, 0.3917], ["Ga", 0.5, 0.5, 0.3917], ["Ga", 0.6667, 0.8333, 0.3917], ["Ga", 0.5, 0.0, 0.3917], ["Ga", 0.6667, 0.3333, 0.3917], ["Ga", 0.8333, 0.6667, 0.3917], ["Ga", 0.8333, 0.1667, 0.3917], ["N", 0.1667, 0.6667, 0.3775], ["N", 0.3333, 1.0, 0.3775], ["N", 0.1667, 0.1667, 0.3775], ["N", 0.3333, 0.5, 0.3775], ["N", 0.5, 0.8333, 0.3775], ["N", 0.5, 0.3333, 0.3775], ["N", 0.6667, 0.6667, 0.3775], ["N", 0.8333, 1.0, 0.3775], ["N", 0.6667, 0.1667, 0.3775], ["N", 0.8333, 0.5, 0.3775], ["N", 0.0, 0.8333, 0.3775], ["N", 1.0, 0.3333, 0.3775], ["H", 0.3333, 1.0, 0.3549], ["H", 0.1667, 0.1667, 0.3549], ["H", 0.3333, 0.5, 0.3549], ["H", 0.5, 0.8333, 0.3549], ["H", 0.6667, 0.6667, 0.3549], ["H", 0.6667, 0.1667, 0.3549], ["H", 0.8333, 0.5, 0.3549], ["H", 0.0, 0.8333, 0.3549], ["H", 1.0, 0.3333, 0.3549], ["Ga", 0.9986, 0.499, 0.9992], ["Ga", 0.1647, 0.8328, 0.0006], ["Ga", 0.9985, 0.9988, 0.9999], ["Ga", 0.1635, 0.3308, 0.0001], ["Ga", 0.3291, 0.6639, 0.0008], ["Ga", 0.332, 0.1663, 0.0016], ["Ga", 0.4982, 0.4997, 0.0003], ["Ga", 0.6665, 0.8316, 0.0007], ["Ga", 0.4971, 1.0, 0.0021], ["Ga", 0.6646, 0.3331, 0.0005], ["Ga", 0.8314, 0.6661, 0.9995], ["Ga", 0.8322, 0.1647, 0.0004], ["N", 0.1637, 0.6651, 0.0141], ["N", 0.3306, 0.9969, 0.0154], ["N", 0.1642, 0.1652, 0.0155], ["N", 0.3326, 0.5, 0.0144], ["N", 0.4986, 0.8317, 0.0139], ["N", 0.501, 0.3357, 0.0148], ["N", 0.6658, 0.6657, 0.0141], ["N", 0.8303, 0.9985, 0.0146], ["N", 0.6657, 0.1668, 0.0142], ["N", 0.8325, 0.5, 0.0135], ["N", 0.9975, 0.8301, 0.0143], ["N", 0.996, 0.3329, 0.0143], ["Ga", 0.166, 0.6663, 0.0574], ["Ga", 0.3326, 0.9995, 0.0581], ["Ga", 0.1661, 0.1665, 0.0578], ["Ga", 0.3332, 0.4996, 0.0575], ["Ga", 0.5, 0.8329, 0.0575], ["Ga", 0.5003, 0.3339, 0.0577], ["Ga", 0.6668, 0.6664, 0.0575], ["Ga", 0.8334, 0.0001, 0.0576], ["Ga", 0.6671, 0.1671, 0.0576], ["Ga", 0.8337, 0.5004, 0.0571], ["Ga", 0.9997, 0.833, 0.0574], ["Ga", 0.9997, 0.3335, 0.0574], ["N", 0.0, 0.5, 0.0718], ["N", 0.1667, 0.8333, 0.0718], ["N", 0.0, 0.0, 0.0718], ["N", 0.1667, 0.3333, 0.0718], ["N", 0.3333, 0.6667, 0.0718], ["N", 0.3333, 0.1667, 0.0718], ["N", 0.5, 0.5, 0.0718], ["N", 0.6667, 0.8333, 0.0718], ["N", 0.5, 0.0, 0.0718], ["N", 0.6667, 0.3333, 0.0718], ["N", 0.8333, 0.6667, 0.0718], ["N", 0.8333, 0.1667, 0.0718], ["Ga", 0.0, 0.5, 0.1151], ["Ga", 0.1667, 0.8333, 0.1151], ["Ga", 0.0, 0.0, 0.1151], ["Ga", 0.1667, 0.3333, 0.1151], ["Ga", 0.3333, 0.6667, 0.1151], ["Ga", 0.3333, 0.1667, 0.1151], ["Ga", 0.5, 0.5, 0.1151], ["Ga", 0.6667, 0.8333, 0.1151], ["Ga", 0.5, 0.0, 0.1151], ["Ga", 0.6667, 0.3333, 0.1151], ["Ga", 0.8333, 0.6667, 0.1151], ["Ga", 0.8333, 0.1667, 0.1151], ["N", 0.1667, 0.6667, 0.1293], ["N", 0.3333, 1.0, 0.1293], ["N", 0.1667, 0.1667, 0.1293], ["N", 0.3333, 0.5, 0.1293], ["N", 0.5, 0.8333, 0.1293], ["N", 0.5, 0.3333, 0.1293], ["N", 0.6667, 0.6667, 0.1293], ["N", 0.8333, 1.0, 0.1293], ["N", 0.6667, 0.1667, 0.1293], ["N", 0.8333, 0.5, 0.1293], ["N", 0.0, 0.8333, 0.1293], ["N", 1.0, 0.3333, 0.1293], ["Ga", 0.1667, 0.6667, 0.1727], ["Ga", 0.3333, 1.0, 0.1727], ["Ga", 0.1667, 0.1667, 0.1727], ["Ga", 0.3333, 0.5, 0.1727], ["Ga", 0.5, 0.8333, 0.1727], ["Ga", 0.5, 0.3333, 0.1727], ["Ga", 0.6667, 0.6667, 0.1727], ["Ga", 0.8333, 1.0, 0.1727], ["Ga", 0.6667, 0.1667, 0.1727], ["Ga", 0.8333, 0.5, 0.1727], ["Ga", 0.0, 0.8333, 0.1727], ["Ga", 1.0, 0.3333, 0.1727], ["N", 0.0, 0.5, 0.1869], ["N", 0.1667, 0.8333, 0.1869], ["N", 0.0, 0.0, 0.1869], ["N", 0.1667, 0.3333, 0.1869], ["N", 0.3333, 0.6667, 0.1869], ["N", 0.3333, 0.1667, 0.1869], ["N", 0.5, 0.5, 0.1869], ["N", 0.6667, 0.8333, 0.1869], ["N", 0.5, 0.0, 0.1869], ["N", 0.6667, 0.3333, 0.1869], ["N", 0.8333, 0.6667, 0.1869], ["N", 0.8333, 0.1667, 0.1869], ["Ga", 0.0, 0.5, 0.2303], ["Ga", 0.1667, 0.8333, 0.2303], ["Ga", 0.0, 0.0, 0.2303], ["Ga", 0.1667, 0.3333, 0.2303], ["Ga", 0.3333, 0.6667, 0.2303], ["Ga", 0.3333, 0.1667, 0.2303], ["Ga", 0.5, 0.5, 0.2303], ["Ga", 0.6667, 0.8333, 0.2303], ["Ga", 0.5, 0.0, 0.2303], ["Ga", 0.6667, 0.3333, 0.2303], ["Ga", 0.8333, 0.6667, 0.2303], ["Ga", 0.8333, 0.1667, 0.2303], ["N", 0.1667, 0.6667, 0.2445], ["N", 0.3333, 1.0, 0.2445], ["N", 0.1667, 0.1667, 0.2445], ["N", 0.3333, 0.5, 0.2445], ["N", 0.5, 0.8333, 0.2445], ["N", 0.5, 0.3333, 0.2445], ["N", 0.6667, 0.6667, 0.2445], ["N", 0.8333, 1.0, 0.2445], ["N", 0.6667, 0.1667, 0.2445], ["N", 0.8333, 0.5, 0.2445], ["N", 0.0, 0.8333, 0.2445], ["N", 1.0, 0.3333, 0.2445], ["H", 0.3333, 1.0, 0.2671], ["H", 0.1667, 0.1667, 0.2671], ["H", 0.3333, 0.5, 0.2671], ["H", 0.5, 0.8333, 0.2671], ["H", 0.6667, 0.6667, 0.2671], ["H", 0.6667, 0.1667, 0.2671], ["H", 0.8333, 0.5, 0.2671], ["H", 0.0, 0.8333, 0.2671], ["H", 1.0, 0.3333, 0.2671], ["Tm", 0.0085, 0.8428, 0.6878], ["N", 0.6882, 0.5078, 0.7171], ["O", 0.6571, 0.9958, 0.7168], ["Tm", 0.5743, 0.3771, 0.7553], ["N", 0.1562, 0.4963, 0.9039], ["O", 0.9135, 0.2635, 0.8407], ["O", 0.9949, 0.6691, 0.7172], ["O", 0.2988, 0.0262, 0.791], ["Sc", 0.6599, 0.6578, 0.9307], ["O", 0.5111, 0.5098, 0.6611], ["Tm", 0.8331, 0.6707, 0.8705], ["N", 0.1582, 0.3302, 0.9593], ["Sc", 0.1695, 0.1637, 0.9428], ["O", 0.823, 0.6607, 0.9577], ["Sc", 0.5094, 0.3539, 0.684], ["O", 0.6606, 0.8224, 0.9587], ["Sc", 0.8178, 0.1404, 0.8749], ["O", 0.9092, 0.393, 0.7806], ["N", 0.9879, 0.6598, 0.8997], ["Tm", 0.8584, 0.6948, 0.7516], ["O", 0.505, 0.0138, 0.6627], ["N", 0.4584, 0.4345, 0.7855], ["O", 0.1624, 0.4832, 0.7132], ["O", 0.858, 0.3417, 0.7094], ["N", 0.1706, 0.8339, 0.6626], ["Tm", 0.59, 0.8548, 0.7553], ["Tm", 0.9997, 0.3469, 0.7439], ["O", 0.83, 0.6643, 0.6635], ["N", 0.5612, 0.1709, 0.8431], ["N", 0.41, 0.8635, 0.8448], ["O", 0.4988, 0.6598, 0.8388], ["O", 0.1862, 0.3297, 0.661], ["Tm", 0.1078, 0.3208, 0.8162], ["Sc", 0.5461, 0.8242, 0.8674], ["Sc", 0.8324, 0.5007, 0.69], ["O", 0.8813, 0.8029, 0.8329], ["O", 0.2567, 0.0634, 0.8504], ["O", 0.6545, 0.991, 0.9063], ["Sc", 0.6611, 0.3439, 0.8691], ["O", 0.8169, 0.1524, 0.6617], ["Tm", 0.0057, 0.3313, 0.6764], ["O", 0.3451, 0.1772, 0.6647], ["O", 0.6727, 0.837, 0.6636], ["Tm", 0.4922, 0.8311, 0.9357], ["Tm", 0.3364, 0.5013, 0.6856], ["Tm", 0.2286, 0.8752, 0.753], ["O", 0.1601, 0.3646, 0.7717], ["Sc", 0.9687, 0.5732, 0.8032], ["Tm", 0.8416, 0.0033, 0.6931], ["Tm", 0.3541, 0.4885, 0.7524], ["O", 0.5042, 0.5084, 0.9585], ["N", 0.3801, 0.3613, 0.718], ["Sc", 0.3963, 0.0144, 0.8699], ["Sc", 0.3331, 0.6865, 0.8181], ["O", 0.6941, 0.0394, 0.7901], ["N", 0.6692, 0.3367, 0.6652], ["Tm", 0.1824, 0.1714, 0.6996], ["Tm", 0.3169, 0.4917, 0.9327], ["Sc", 0.3264, 0.0052, 0.9369], ["Tm", 0.6767, 0.1726, 0.6899], ["O", 0.4923, 0.9983, 0.9606], ["Tm", 0.6675, 0.6675, 0.6925], ["Tm", 0.8119, 0.9422, 0.8123], ["Tm", 0.6578, 0.1627, 0.9324], ["Tm", 0.8323, 0.9877, 0.9324], ["N", 0.3288, 0.6644, 0.6627], ["N", 0.0413, 0.7618, 0.7818], ["Tm", 0.166, 0.6723, 0.926], ["O", 0.5003, 0.6726, 0.9048], ["O", 0.9993, 0.191, 0.7142], ["O", 0.0289, 0.0862, 0.8105], ["N", 0.394, 0.7978, 0.7781], ["Tm", 0.0125, 0.4844, 0.8674], ["O", 0.9966, 0.502, 0.9575], ["Sc", 0.6212, 0.5862, 0.8069], ["O", 0.821, 0.8115, 0.9064], ["O", 0.3381, 0.8482, 0.7129], ["Tm", 0.4141, 0.2438, 0.8175], ["O", 0.4884, 0.1585, 0.9069], ["O", 0.5676, 0.2198, 0.7833], ["O", 0.3239, 0.6662, 0.9592], ["O", 0.4972, 0.68, 0.7189], ["O", 0.7015, 0.7701, 0.7802], ["O", 0.821, 0.1552, 0.9586], ["O", 0.8329, 0.8303, 0.7178], ["O", 0.267, 0.3169, 0.8438], ["Tm", 0.4946, 0.8366, 0.6859], ["Tm", 0.1647, 0.6674, 0.6909], ["Tm", 0.7486, 0.248, 0.8075], ["Tm", 0.4894, 0.3302, 0.9322], ["N", 0.01, 0.0207, 0.6661], ["O", 0.1666, 0.8315, 0.9588], ["O", 0.3469, 0.8635, 0.9086], ["O", 0.1729, 0.0192, 0.9104], ["N", 0.6558, 0.5029, 0.902], ["Tm", 0.8296, 0.4973, 0.9304], ["Sc", 0.3206, 0.9916, 0.6844], ["Sc", 0.182, 0.1662, 0.8779], ["O", 0.98, 0.1493, 0.9004], ["O", 0.731, 0.961, 0.8524], ["O", 0.9989, 0.5107, 0.6614], ["N", 0.1902, 0.993, 0.717], ["N", 0.9924, 0.9925, 0.959], ["N", 0.1278, 0.5454, 0.8252], ["Tm", 0.4738, 0.995, 0.8031], ["O", 0.8392, 0.4926, 0.8441], ["N", 0.3371, 0.1642, 0.9609], ["Tm", 0.0029, 0.8354, 0.9312], ["O", 0.7469, 0.5331, 0.7835], ["Tm", 0.9987, 0.3288, 0.9314], ["Tm", 0.0998, 0.9363, 0.8148], ["Tm", 0.438, 0.4831, 0.8697], ["N", 0.3156, 0.3189, 0.9055], ["N", 0.8138, 0.3133, 0.8997], ["O", 0.5672, 0.4378, 0.8427], ["O", 0.6662, 0.3322, 0.9589]]}, "definitions": "The barrier for holes is the channel's valence edge less the insulator's, and that for electrons is the insulator's conduction edge less the channel's. By our own rule, the glass's valence edge passes over one filled level for every 20 anions, which in oxides usually puts it 0.2 to 0.7 eV under the highest, and with nitrogen can put it further. Its conduction edge passes over up to as many empty levels that are spread over fewer than ten atoms.", "run_times": ["r²SCAN and HSE06 on the channel's crystal in our DFT code (4 atoms): 11 s on 16 vCPUs (Intel Xeon).", "melt, quench and vibrations of the glass with PET-MAD, 6 runs (106 atoms): 670 to 1,798 s each on 4 vCPUs (AMD EPYC, Intel Xeon).", "r²SCAN relaxation of the glass in our DFT code, 6 runs (106 atoms): 240 to 639 s each on 16 vCPUs (Intel Xeon).", "levels of the glass in our DFT code, once with HSE06 and twice with dielectric-dependent PBE0, 6 runs (106 atoms): 385 to 1,136 s each on 16 vCPUs (Intel Xeon).", "melt and quench of the insulator on the channel with PET-MAD, 10 runs (284 atoms): 977 to 1,979 s each on 16 vCPUs (AMD EPYC, Intel Xeon).", "r²SCAN relaxation of the stack in our DFT code, 10 runs (374 atoms): 636 to 2,312 s each on 16 vCPUs (Intel Xeon)."]}